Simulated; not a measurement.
{"material": "LaIr₂ on BP(110)", "family": "metallic compounds on III–V and II–VI semiconductors", "design": {"semiconductor": "BP", "face": "(110)", "contact": "LaIr2"}, "name": "LaIr₂ on BP(110)", "semiconductor": "BP", "semiconductor_face": "(110)", "contact": "LaIr2", "contact_structure": "relaxed from COD 2310884", "contact_space_group": "Fd-3m", "spin": "none, so any magnetic order is left out", "terminating_element": null, "segregated_element": null, "method": "Periodic cells of alternating semiconductor and contact, each with two interfaces and its own orientation of the contact, which takes the strain. The learned potential PET-MAD chose each cell's endings and arrangement. Our DFT code then relaxed all but the semiconductor's middle in r²SCAN (PAW, 480 eV). A barrier joins r²SCAN's Fermi level to the bulk's HSE06 band edges through the electrostatic potential in that middle, with spin–orbit coupling in the valence edge. It and the interface energy are means of the cell's two interfaces. The interface energy is against the bulk semiconductor and the strained contact, whose strain energy is the learned potential's, at the chemical potentials given, which are in the middle of any range that is left free, and against the pure element for any added atoms. That with no reservoir has each cell at the potentials that favour it least, of those that the two crystals allow. A relaxation has settled once its forces are under 0.12 eV/Å and the next step promises under 0.03 eV, or once they are under 0.35 eV/Å and two steps have gained under 0.03 eV.", "check_against_measurements": {"summary": "This method failed its comparison with measurements on such contacts. Against 47 published barriers of cleanly laid contacts on III–V crystals, nearly all pure metals and two on an antimony-covered face, it was 0.30 eV off (root mean square), and 0.19 eV too low on average. The difference between two contacts on one crystal was 0.22 eV off, which is worse than the 0.17 eV of predicting none, though the difference between two semiconductors under one metal did beat that. These compounds, the ordered alloys and interface energies are unchecked. So these values are this method's, and aren't known to be a real contact's.", "properties": {}}, "notes": ["every interface is clean and at 0 K; the search lets the outer 3 to 4 Å of each crystal mix, which for a reactive metal can take up most or all of the contact, as that may be only 11 Å thick", "the search is short and can miss the lowest arrangement, and the barriers have no image lowering or band bending", "the k-mesh is shifted to leave out the zone's centre, so states at a band's very edge aren't sampled; a negative barrier means that the Fermi level lies in the band, and its size is rough", "VASP supplied the band edges' small steps from the k-mesh to the true extrema, and the spin–orbit shift"], "caution": "Some of these results are doubtful; see the notes after them.", "electron_barrier_eV": 1.3, "hole_barrier_eV": 0.65, "hse06_band_gap_eV": 1.95, "interface_energy_J_per_m2": 0.8, "interface_energy_with_no_reservoir_J_per_m2": 1.59, "values_are": "means over the cells", "cells_without_a_result": 0, "barrier_standard_error_eV": 0.24, "barrier_standard_error_is": "from the difference between a cell's two interfaces", "chemical_potentials_against_the_elements_eV": {"B": -0.48, "P": -0.48, "La": -1.18, "Ir": -0.59}, "cells": [{"contact_face": "(110)", "contact_strains_percent": [1.9, 1.9], "area_angstrom2": 43.6, "formula": "B34Ir22La13P38", "electron_barrier_eV": 1.3, "hole_barrier_eV": 0.65, "interface_energy_J_per_m2": 0.8, "rough_electron_barriers_at_the_semiconductors_upper_and_lower_faces_from_the_field_in_its_middle_eV": [1.54, 1.05], "depth_of_the_deepest_atom_whose_bonding_differs_from_the_bulks_angstrom": 3.6, "k_mesh": [6, 4, 1], "largest_force_eV_per_angstrom": 0.098, "relaxation_settled": true, "thickest_mixed_layer_angstrom": 1.9, "contact_atoms": 35, "contact_atoms_over_3.6_angstrom_from_the_semiconductors": 22, "structure_from_the_learned_potential": {"lattice_angstrom": [[3.205, 4.532, 0.0], [-6.409, 4.532, 0.0], [-3.295, 0.078, 36.516]], "species": ["La", "Ir", "Ir", "La", "Ir", "Ir", "Ir", "Ir", "La", "B", "P", "La", "P", "P", "La", "P", "B", "B", "P", "P", "B", "B", "P", "B", "P", "B", "P", "B", "P", "B", "P", "B", "P", "B", "P", "B", "P", "B", "P", "B", "P", "B", "P", "B", "P", "B", "P", "B", "P", "B", "P", "B", "P", "B", "P", "B", "P", "B", "P", "B", "P", "B", "P", "B", "P", "B", "P", "B", "P", "B", "B", "B", "P", "P", "P", "P", "B", "P", "B", "P", "B", "P", "P", "La", "La", "Ir", "Ir", "Ir", "Ir", "Ir", "Ir", "La", "La", "Ir", "Ir", "Ir", "Ir", "La", "La", "Ir", "Ir", "Ir", "Ir", "La", "La", "Ir", "Ir"], "cartesian_positions_angstrom": [[0.105, 2.185, -14.224], [-3.082, 6.159, -14.147], [-4.697, 3.885, -14.148], [-0.007, 5.68, -14.023], [-2.412, 3.976, -12.799], [-3.73, 8.262, -12.778], [-1.456, 1.71, -11.533], [0.08, 3.881, -11.509], [-4.636, 5.483, -11.439], [-1.972, 3.593, -10.781], [2.165, 4.249, -10.611], [-1.213, 6.368, -10.433], [-3.093, 4.133, -9.263], [-3.336, 7.872, -8.89], [-0.108, 2.806, -8.822], [-1.575, 5.751, -7.263], [-3.148, 4.595, -7.272], [3.167, 4.495, -7.233], [1.554, 5.625, -7.19], [-4.808, 5.618, -7.204], [-0.046, 4.712, -6.932], [-1.588, 6.827, -5.604], [-3.19, 3.412, -5.663], [1.609, 2.236, -5.611], [-3.208, 7.911, -5.618], [-1.614, 2.269, -5.589], [-0.003, 3.36, -5.59], [-3.205, 4.532, -4.006], [-1.602, 5.665, -4.006], [0.0, 0.0, -4.006], [-4.807, 5.665, -4.006], [0.0, 4.532, -4.006], [-1.602, 1.133, -4.006], [-1.602, 6.798, -2.403], [-3.205, 3.399, -2.403], [1.602, 2.266, -2.403], [-3.205, 7.931, -2.403], [-1.602, 2.266, -2.403], [0.0, 3.399, -2.403], [-3.205, 4.532, -0.801], [-1.602, 5.665, -0.801], [0.0, 0.0, -0.801], [-4.807, 5.665, -0.801], [0.0, 4.532, -0.801], [-1.602, 1.133, -0.801], [-1.602, 6.798, 0.801], [-3.205, 3.399, 0.801], [1.602, 2.266, 0.801], [-3.205, 7.931, 0.801], [-1.602, 2.266, 0.801], [0.0, 3.399, 0.801], [-3.205, 4.532, 2.403], [-1.602, 5.665, 2.403], [0.0, 0.0, 2.403], [-4.807, 5.665, 2.403], [0.0, 4.532, 2.403], [-1.602, 1.133, 2.403], [-1.602, 6.798, 4.006], [-3.205, 3.399, 4.006], [1.602, 2.266, 4.006], [-3.205, 7.931, 4.006], [-1.602, 2.266, 4.006], [0.0, 3.399, 4.006], [-3.209, 4.527, 5.614], [-1.608, 5.667, 5.616], [0.005, 0.004, 5.624], [-4.804, 5.675, 5.605], [-0.008, 4.527, 5.627], [-1.606, 1.128, 5.6], [1.61, 2.3, 7.186], [-1.62, 2.24, 7.193], [-1.608, 6.799, 7.216], [-0.021, 3.375, 7.238], [-3.196, 7.933, 7.248], [-3.204, 3.381, 7.238], [-4.755, 5.672, 8.74], [-3.216, 4.546, 8.755], [1.573, 5.654, 8.787], [0.022, 0.078, 8.791], [-1.642, 5.654, 8.83], [-0.04, 4.51, 8.841], [-0.228, 3.608, 10.657], [-3.007, 8.763, 10.735], [-3.065, 2.209, 11.206], [-3.353, 5.721, 11.381], [-0.017, 1.673, 11.877], [1.571, 3.926, 11.999], [-1.039, 4.167, 12.788], [-5.401, 3.809, 12.879], [-3.191, 3.956, 14.265], [-1.59, 6.23, 14.269], [-1.689, 1.219, 14.369], [-4.754, 6.726, 14.416], [-5.604, 3.953, 15.64], [-0.814, 3.972, 15.652], [0.009, 1.704, 16.97], [1.612, 3.963, 16.964], [-3.162, 5.636, 17.05], [-3.244, 2.292, 17.032], [-0.793, 3.963, 18.324], [-5.604, 3.961, 18.309], [-1.61, 6.234, 19.718], [-3.199, 3.987, 19.72], [-1.57, 1.117, 19.637], [1.583, 2.288, 19.681], [-5.605, 3.976, 20.972], [-0.836, 3.994, 21.02]]}, "structure_relaxed_in_r2scan": {"lattice_angstrom": [[3.205, 4.532, 0.0], [-6.409, 4.532, 0.0], [-3.32, 0.035, 36.46]], "species": ["La", "Ir", "Ir", "La", "Ir", "Ir", "Ir", "Ir", "La", "B", "P", "La", "P", "P", "La", "P", "B", "B", "P", "P", "B", "B", "P", "B", "P", "B", "P", "B", "P", "B", "P", "B", "P", "B", "P", "B", "P", "B", "P", "B", "P", "B", "P", "B", "P", "B", "P", "B", "P", "B", "P", "B", "P", "B", "P", "B", "P", "B", "P", "B", "P", "B", "P", "B", "P", "B", "P", "B", "P", "B", "B", "B", "P", "P", "P", "P", "B", "P", "B", "P", "B", "P", "P", "La", "La", "Ir", "Ir", "Ir", "Ir", "Ir", "Ir", "La", "La", "Ir", "Ir", "Ir", "Ir", "La", "La", "Ir", "Ir", "Ir", "Ir", "La", "La", "Ir", "Ir"], "cartesian_positions_angstrom": [[0.12, 2.306, -14.176], [-3.103, 6.227, -14.248], [-4.693, 4.026, -14.237], [-0.009, 5.79, -13.985], [-2.432, 4.072, -12.805], [-3.641, 8.297, -12.773], [-1.42, 1.806, -11.522], [0.118, 4.028, -11.491], [-4.571, 5.55, -11.463], [-1.901, 3.696, -10.816], [2.218, 4.337, -10.642], [-1.191, 6.485, -10.338], [-3.049, 4.246, -9.29], [-3.352, 7.957, -8.9], [-0.073, 2.854, -8.868], [-1.584, 5.765, -7.269], [-3.161, 4.619, -7.263], [3.166, 4.512, -7.205], [1.567, 5.658, -7.2], [-4.825, 5.647, -7.235], [-0.04, 4.774, -6.846], [-1.584, 6.843, -5.58], [-3.195, 3.428, -5.662], [1.607, 2.233, -5.604], [-3.214, 7.914, -5.623], [-1.622, 2.284, -5.574], [-0.0, 3.353, -5.586], [-3.205, 4.532, -4.006], [-1.602, 5.665, -4.006], [0.0, 0.0, -4.006], [-4.807, 5.665, -4.006], [0.0, 4.532, -4.006], [-1.602, 1.133, -4.006], [-1.602, 6.798, -2.403], [-3.205, 3.399, -2.403], [1.602, 2.266, -2.403], [-3.205, 7.931, -2.403], [-1.602, 2.266, -2.403], [0.0, 3.399, -2.403], [-3.205, 4.532, -0.801], [-1.602, 5.665, -0.801], [0.0, 0.0, -0.801], [-4.807, 5.665, -0.801], [0.0, 4.532, -0.801], [-1.602, 1.133, -0.801], [-1.602, 6.798, 0.801], [-3.205, 3.399, 0.801], [1.602, 2.266, 0.801], [-3.205, 7.931, 0.801], [-1.602, 2.266, 0.801], [0.0, 3.399, 0.801], [-3.205, 4.532, 2.403], [-1.602, 5.665, 2.403], [0.0, 0.0, 2.403], [-4.807, 5.665, 2.403], [0.0, 4.532, 2.403], [-1.602, 1.133, 2.403], [-1.602, 6.798, 4.006], [-3.205, 3.399, 4.006], [1.602, 2.266, 4.006], [-3.205, 7.931, 4.006], [-1.602, 2.266, 4.006], [0.0, 3.399, 4.006], [-3.205, 4.538, 5.605], [-1.604, 5.669, 5.612], [0.006, 0.011, 5.609], [-4.801, 5.675, 5.61], [-0.006, 4.537, 5.615], [-1.602, 1.128, 5.592], [1.614, 2.321, 7.173], [-1.612, 2.254, 7.166], [-1.607, 6.816, 7.196], [-0.015, 3.388, 7.225], [-3.196, 7.947, 7.227], [-3.198, 3.377, 7.214], [-4.754, 5.698, 8.747], [-3.207, 4.594, 8.68], [1.584, 5.701, 8.78], [0.025, 0.101, 8.756], [-1.624, 5.695, 8.826], [-0.032, 4.541, 8.822], [-0.233, 3.677, 10.657], [-2.997, 8.822, 10.705], [-3.059, 2.256, 11.16], [-3.324, 5.811, 11.366], [-0.012, 1.732, 11.808], [1.582, 3.99, 11.968], [-1.048, 4.239, 12.77], [-5.342, 3.839, 12.808], [-3.189, 4.026, 14.265], [-1.613, 6.289, 14.286], [-1.683, 1.258, 14.31], [-4.772, 6.792, 14.352], [-5.611, 4.01, 15.57], [-0.798, 4.027, 15.585], [-0.009, 1.747, 16.981], [1.609, 4.016, 16.963], [-3.203, 5.715, 16.968], [-3.21, 2.315, 16.961], [-0.802, 4.0, 18.278], [-5.595, 4.025, 18.263], [-1.611, 6.272, 19.639], [-3.204, 4.039, 19.619], [-1.634, 1.211, 19.595], [1.624, 2.306, 19.616], [-5.613, 4.002, 20.919], [-0.815, 4.057, 20.976]]}}], "notes_on_the_results": {"notes": ["in cell 1 the two interfaces together are rich in the semiconductor's anions, as the search could choose among a face's endings and add atoms; a real contact with fewer to draw on could have another barrier", "in its cell the two crystals have mixed, so the interface isn't abrupt: the barrier there is that of the mixed layer found, and not of the contact's own crystal and face, and the interface energy includes the heat of that reaction, as far as this thin cell and short search let it go", "the search could add or remove atoms at the chemical potentials given, as if from a reservoir, and the interface energy includes what that gained; had the two crystals been their only source, with pure elements left over, the same cells would give 1.59 J/m², or less if those elements reacted in turn"]}, "run_times": ["structure search with the learned potential PET-MAD (107 atoms): 627 s on 16 vCPUs (AMD EPYC).", "r²SCAN relaxation in our DFT code (107 atoms): 86 s on 16 vCPUs (AMD EPYC).", "r²SCAN single point in our DFT code (107 atoms): 332 s on 16 vCPUs (AMD EPYC)."]}